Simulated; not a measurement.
{"case": "Na as an interstitial at the interface of SiO₂ on Si(001), abrupt model", "method": "The results below are calculated by density functional theory, and not measured. Each follows the name of its functional. The learned potential PET-MAD relaxed 246 starting structures. From its lowest, the roomiest holes, forms found in other regions and displacements of the best, r²SCAN in our DFT code (PAW, 500 eV, Gaussian smearing of 0.1 eV) relaxed 38 to 0.02 eV/Å on a shifted 3×3 k-mesh, and gave the listed sites' values on 6×6. The slab has a dipole correction. Its two ends are held, at the distance that PET-MAD's relaxation or else the clean cell gave, unless r²SCAN's stress across it was over 0.3 GPa and so reset that. HSE06, also in our DFT code, ran on the whole cell at r²SCAN's structures. Its value is its difference from r²SCAN on 3×3, added to r²SCAN's. Taking that on 2×2 instead moves the energies and shifts that are given by up to 0.01 eV. For the lower density, only each region's lowest site, and any undistorted rival of a distorted one, were relaxed again by r²SCAN in a wider cell, with spin where they had it and values on 2×2. The meshes leave a change of under about 0.03 eV between the densities unresolved. A site has spin only where a moment is given. Nothing has spin–orbit coupling.", "check_against_measurements": "This method failed its check against measurements: at Si/SiO₂, r²SCAN missed six segregation energies from silicon's interior by 0.46 eV (root mean square), binding all five donors and acceptors 0.4 to 0.5 eV too weakly, and HSE06 did no better. Four energies that involve the oxide's interior put the dopant 2.5 to 4.6 eV too high there, and five potential steps missed measured changes in the band offset, mostly at unknown densities of dopant, by 1.06 eV, against 0.64 eV for guessing no change. No measurement tested the offsets themselves, which site is lowest, or any interface but SiO₂ on Si and on SiC.", "numerical_checks": "In 13 cases at insulators, r²SCAN single points in VASP came within 0.06 eV of our DFT code's for one segregation energy each and any shift, and a finer k-mesh moved those by up to 0.03 eV. A longer search found one lower site for that energy, of N by 0.18 eV, and a form of Se in Si that only a dense sheet can take.", "limits": "This is one ordered interface at 0 K, with one dopant atom in each cell. It has no steps, dislocations, vacancies, clusters or second phases, which can dominate a real sample, and nothing tests whether so much of the dopant would dissolve.", "interface": "Calculated figures here are r²SCAN's, unless another method is named. The slab has 29 Å of Si(001), at r²SCAN's lattice constant (a = 5.444 Å), under 15 Å of SiO₂. The oxide is one small network of SiO₄ tetrahedra, of about 2.2 g/cm³ on average, which stands in for the glass but repeats with the cell. The middle of its widest cage is about 2.9 Å from the nearest atom. No bond dangles, and hydrogen closes both outer faces. The cell has four Si atoms that bond both to O and to the semiconductor, with which they are counted. They lie in one plane, and each has two O neighbours. Two O atoms each bridge two of them. It is from 288 networks that were annealed by switching bonds under a model of springs. Of the denser ones with this bonding, the learned potential PET-MAD picked and annealed four of low energy, and r²SCAN's energies chose among those. A real interface has many local structures, and this is only one. It was relaxed in r²SCAN with its top free, and its outer atoms at both ends are held from then on. Two dozen coolings of 3 ps with PET-MAD, which began at 700 to 1900 K, reached no lower structure (by more than 0.015 eV, once r²SCAN had relaxed the nearest).", "definitions": "The segregation energy is that of the cell with Na on the lowest site found at the interface, less that with it on the lowest found in one side's interior, both as an interstitial. It is negative where the dopant prefers the interface, which reaches from about 3.9 Å under the boundary to 4.3 Å over it. The boundary is the height at which Si, below, meets SiO₂. The energies in sites count from that lowest site at the interface. Every cell is neutral and has one dopant, so in an interior too the dopants form a sheet. Its carriers can pass to the other side, 1 to 2 nm away, so that reference isn't a bulk crystal's at a set Fermi level. The shift, or potential step, is the rise that the dopant gives to the bands of SiO₂ against those of Si, from the electrostatic potential at each side's deep atoms. Na was also tried in place of O or Si, with DFT only where the potential put that near the lowest. Sites that replace different atoms are compared at the chemical potentials that the crystals Si and SiO₂ set, which is the oxygen-poor limit, with silica or germania in the quartz form.", "warnings": ["Some of these results are doubtful; see the notes after them."], "dopant_density_in_1e14_per_cm2": 1.69, "segregation_energy_eV": {"from the interior of Si": {"r2SCAN": -2.17, "HSE06": -2.09}, "from the interior of SiO₂": {"r2SCAN": null, "HSE06": null}}, "potential_step_eV": {"r2SCAN": -2.24, "HSE06": -2.32}, "lowest_site_at_the_interface": {"relaxed_in": "r2SCAN", "place": "the interface", "sort": "as an interstitial", "height_over_the_boundary_A": 1.6, "neighbours": "6 O at 2.27 to 2.43 Å"}, "partition_energy_eV": {"inside SiO₂ less inside Si": {"r2SCAN": null, "HSE06": null}}, "at_a_lower_density_in_r2SCAN": {"dopant_density_in_1e14_per_cm2": 0.42, "segregation_energy_eV": {"from the interior of Si": -2.52, "from the interior of SiO₂": null}, "potential_step_eV": -0.93, "neighbours_at_the_interface": "6 O at 2.26 to 2.45 Å"}, "sites": [{"relaxed_in": "r2SCAN", "place": "the interior of Si", "sort": "as an interstitial", "height_over_the_boundary_A": -12.7, "neighbours": "10 Si at 2.50 to 2.80 Å", "counts_as_the_interface": false, "energy_eV": {"r2SCAN": 2.17, "HSE06": 2.09}}, {"relaxed_in": "r2SCAN", "place": "the interface", "sort": "as an interstitial", "height_over_the_boundary_A": 1.5, "neighbours": "6 O at 2.22 to 2.39 Å", "counts_as_the_interface": true, "energy_eV": {"r2SCAN": 0.17}, "potential_step_eV": {"r2SCAN": -2.2}}, {"relaxed_in": "r2SCAN", "place": "the interface", "sort": "as an interstitial", "height_over_the_boundary_A": 1.6, "neighbours": "6 O at 2.27 to 2.43 Å", "counts_as_the_interface": true, "energy_eV": {"r2SCAN": 0.0, "HSE06": 0.0}, "potential_step_eV": {"r2SCAN": -2.24, "HSE06": -2.32}}, {"relaxed_in": "r2SCAN", "place": "the interface", "sort": "as an interstitial", "height_over_the_boundary_A": 4.2, "neighbours": "7 O at 2.41 to 2.59 Å", "counts_as_the_interface": true, "energy_eV": {"r2SCAN": 0.62}, "potential_step_eV": {"r2SCAN": null}}, {"relaxed_in": "r2SCAN", "place": "the interface", "sort": "as an interstitial", "height_over_the_boundary_A": 4.8, "neighbours": "6 O at 2.39 to 2.85 Å", "counts_as_the_interface": true, "energy_eV": {"r2SCAN": 0.44}, "potential_step_eV": {"r2SCAN": null}}, {"relaxed_in": "r2SCAN", "place": "the interior of SiO₂", "sort": "as an interstitial", "height_over_the_boundary_A": 9.4, "neighbours": "4 O at 2.47 to 2.76 Å", "counts_as_the_interface": false, "energy_eV": {"r2SCAN": 0.84}, "raises_the_upper_ends_levels_against_the_lowers_by_eV": {"r2SCAN": -2.9}}, {"relaxed_in": "r2SCAN", "place": "the interior of SiO₂", "sort": "as an interstitial", "height_over_the_boundary_A": 9.4, "neighbours": "4 O at 2.46 to 2.94 Å", "counts_as_the_interface": false, "energy_eV": {"r2SCAN": 0.84}, "raises_the_upper_ends_levels_against_the_lowers_by_eV": {"r2SCAN": -2.93}}], "change_in_an_electrons_potential_energy": {"about": "In r²SCAN, with the dopant on that lowest site: the median over the other atoms in slices of 4 Å, against the deep atoms of Si.", "height_over_the_boundary_A": [-29, -26, -22, -18, -14, -10, -6, -2, 3, 7, 10, 14], "eV": [0.01, 0.01, 0.0, -0.01, -0.04, -0.1, -0.27, -0.7, -2.12, -2.23, -2.25, -2.24]}, "why_null": ["For r²SCAN's segregation energy from SiO₂, HSE06's segregation energy from SiO₂, r²SCAN's partition energy, HSE06's partition energy and the lower density's energy from SiO₂: inside SiO₂ the dopant trades charge with Si, so that its energy there is largely that of charging the slab, and depends on its depth.", "For a shift in sites: the doped cell has a partly filled band or bent bands, so that the shift depends on where it's read."], "structures": {"about": "Cartesian positions in Å, both relaxed in r²SCAN. The doped one has the lowest site at the interface, and began from PET-MAD's relaxed structure. Atoms count from 1.", "cell": [[7.6995, 0.0, 0.0], [0.0, 7.6995, 0.0], [0.0, 0.0, 59.0747]], "boundary_z": 36.48, "held_atoms": [81, 82, 83, 84, 85, 86, 87, 88, 89, 90, 91, 92, 93, 94, 95, 96, 103, 106, 109, 113, 117, 118, 119, 120, 122, 126, 132, 148, 150, 155], "clean": ["Si 3.843 2.349 35.931", "Si 3.910 5.507 36.017", "Si 7.666 1.525 35.892", "Si 0.000 6.081 36.007", "Si 5.747 1.912 34.605", "Si 5.798 5.778 34.652", "Si 1.916 1.953 34.639", "Si 1.952 5.795 34.719", "Si 5.817 3.858 33.279", "Si 5.726 7.686 33.264", "Si 1.970 0.003 33.310", "Si 1.887 3.890 33.304", "Si 3.845 3.860 31.965", "Si 3.836 7.684 31.887", "Si 0.009 0.011 31.967", "Si 0.009 3.881 31.897", "Si 3.846 1.942 30.580", "Si 3.842 5.756 30.556", "Si 0.011 1.927 30.582", "Si 0.001 5.809 30.562", "Si 5.778 1.935 29.223", "Si 5.774 5.785 29.205", "Si 1.927 1.933 29.210", "Si 1.921 5.780 29.196", "Si 5.781 3.855 27.851", "Si 5.770 0.014 27.851", "Si 1.930 0.010 27.845", "Si 1.918 3.853 27.842", "Si 3.852 3.856 26.491", "Si 3.852 0.011 26.482", "Si 7.698 0.009 26.491", "Si 7.697 3.853 26.480", "Si 3.851 1.935 25.123", "Si 3.852 5.781 25.127", "Si 7.698 1.928 25.121", "Si 7.698 5.783 25.127", "Si 5.774 1.931 23.760", "Si 5.775 5.781 23.764", "Si 1.925 1.932 23.763", "Si 1.925 5.781 23.766", "Si 5.775 3.856 22.401", "Si 5.774 0.005 22.401", "Si 1.926 0.005 22.403", "Si 1.924 3.857 22.403", "Si 3.849 3.856 21.041", "Si 3.849 0.005 21.039", "Si 0.000 0.005 21.041", "Si 0.000 3.856 21.040", "Si 3.850 1.930 19.680", "Si 3.849 5.779 19.678", "Si 0.000 1.930 19.680", "Si 0.000 5.780 19.679", "Si 5.775 1.929 18.319", "Si 5.775 5.779 18.318", "Si 1.925 1.929 18.318", "Si 1.925 5.779 18.317", "Si 5.775 3.854 16.957", "Si 5.775 0.004 16.957", "Si 1.925 0.004 16.957", "Si 1.925 3.854 16.956", "Si 3.850 3.853 15.596", "Si 3.850 0.003 15.595", "Si 0.000 0.003 15.596", "Si 0.000 3.853 15.595", "Si 3.850 1.928 14.234", "Si 3.850 5.777 14.235", "Si 0.000 1.928 14.234", "Si 0.000 5.778 14.234", "Si 5.775 1.927 12.873", "Si 5.775 5.777 12.874", "Si 1.925 1.927 12.873", "Si 1.925 5.777 12.874", "Si 5.775 3.852 11.513", "Si 5.775 0.002 11.513", "Si 1.925 0.002 11.513", "Si 1.925 3.852 11.513", "Si 3.850 3.850 10.153", "Si 3.850 0.000 10.153", "Si 7.700 0.000 10.153", "Si 7.700 3.850 10.153", "Si 3.850 1.925 8.796", "Si 3.850 5.775 8.796", "Si 0.000 1.925 8.796", "Si 0.000 5.775 8.796", "Si 5.775 1.925 7.435", "Si 5.775 5.775 7.435", "Si 1.925 1.925 7.435", "Si 1.925 5.775 7.435", "H 5.775 0.771 6.500", "H 5.775 3.079 6.500", "H 5.775 6.929 6.500", "H 5.775 4.621 6.500", "H 1.925 3.079 6.500", "H 1.925 0.771 6.500", "H 1.925 4.621 6.500", "H 1.925 6.929 6.500", "Si 2.503 0.457 43.244", "Si 2.191 3.413 42.902", "Si 4.037 0.150 38.207", "Si 5.508 4.362 40.157", "Si 4.369 4.125 49.252", "Si 5.080 4.545 43.106", "Si 2.013 3.015 51.055", "Si 2.470 4.147 39.978", "Si 6.377 7.444 40.085", "Si 1.561 7.623 50.669", "Si 7.018 1.248 45.543", "Si 1.193 6.640 45.684", "Si 6.255 0.644 50.595", "Si 7.571 4.039 44.654", "Si 5.582 0.017 43.004", "Si 5.006 1.425 47.889", "Si 6.701 3.592 51.201", "Si 0.070 3.739 38.158", "Si 3.050 6.673 48.126", "Si 1.749 7.223 40.291", "H 6.533 4.315 52.465", "H 2.274 3.100 52.499", "H 2.160 6.969 51.837", "H 5.153 7.504 51.079", "O 2.300 6.230 46.774", "O 3.147 3.852 50.273", "O 1.985 6.841 49.324", "O 1.953 0.068 41.785", "O 5.694 1.403 46.439", "O 6.261 2.039 51.434", "O 0.322 0.186 46.231", "O 2.261 3.235 41.296", "O 6.003 3.924 44.262", "O 5.458 6.111 43.092", "O 6.636 3.599 39.301", "O 7.649 7.562 50.820", "O 7.560 2.498 37.176", "O 2.856 0.152 39.306", "O 0.103 2.668 45.480", "O 6.081 0.992 49.020", "O 3.902 3.915 36.449", "O 7.693 7.671 36.447", "O 3.782 0.385 47.885", "O 0.258 7.572 39.765", "O 0.201 5.372 45.500", "O 6.602 0.662 44.080", "O 5.896 5.915 40.153", "O 3.508 4.247 43.390", "O 1.961 5.629 40.343", "O 6.090 0.429 41.524", "O 5.486 3.861 41.692", "O 0.554 3.650 50.724", "O 3.995 6.453 37.362", "O 2.066 1.465 50.578", "O 1.931 7.089 44.309", "O 3.784 1.404 37.243", "O 7.637 5.158 37.368", "O 4.124 5.525 48.493", "O 5.765 4.254 50.058", "O 0.829 4.162 43.343", "O 5.475 0.402 38.914", "O 4.458 2.914 48.187", "O 4.105 0.566 43.270", "O 1.557 3.595 38.774", "O 2.056 1.963 43.591", "O 4.027 4.136 39.540"], "doped": ["Si 3.785 2.386 35.907", "Si 3.921 5.491 35.980", "Si 7.580 1.602 35.694", "Si 0.012 6.207 35.939", "Si 5.630 1.935 34.543", "Si 5.799 5.811 34.637", "Si 1.891 2.006 34.582", "Si 1.968 5.852 34.703", "Si 5.795 3.899 33.254", "Si 5.695 7.701 33.227", "Si 1.968 0.044 33.279", "Si 1.883 3.951 33.280", "Si 3.832 3.912 31.931", "Si 3.817 7.714 31.830", "Si -0.005 0.041 31.951", "Si -0.005 3.908 31.868", "Si 3.836 1.983 30.546", "Si 3.823 5.791 30.502", "Si 0.000 1.956 30.554", "Si -0.019 5.837 30.533", "Si 5.769 1.966 29.194", "Si 5.762 5.815 29.170", "Si 1.915 1.961 29.182", "Si 1.897 5.806 29.162", "Si 5.771 3.883 27.818", "Si 5.759 0.045 27.819", "Si 1.916 0.038 27.814", "Si 1.902 3.878 27.809", "Si 3.839 3.880 26.458", "Si 3.839 0.035 26.449", "Si 7.686 0.036 26.454", "Si 7.685 3.877 26.442", "Si 3.839 1.958 25.089", "Si 3.841 5.804 25.094", "Si 7.687 1.953 25.083", "Si 7.688 5.808 25.092", "Si 5.762 1.951 23.724", "Si 5.764 5.801 23.729", "Si 1.915 1.952 23.726", "Si 1.916 5.802 23.731", "Si 5.766 3.876 22.364", "Si 5.764 0.024 22.363", "Si 1.917 0.025 22.365", "Si 1.915 3.877 22.365", "Si 3.841 3.873 21.002", "Si 3.840 0.021 21.001", "Si -0.009 0.021 21.003", "Si -0.009 3.872 21.002", "Si 3.842 1.946 19.641", "Si 3.842 5.795 19.639", "Si -0.007 1.945 19.641", "Si -0.007 5.795 19.640", "Si 5.768 1.942 18.278", "Si 5.768 5.792 18.277", "Si 1.918 1.942 18.278", "Si 1.917 5.791 18.277", "Si 5.769 3.865 16.915", "Si 5.769 0.016 16.915", "Si 1.919 0.016 16.915", "Si 1.919 3.865 16.915", "Si 3.845 3.862 15.553", "Si 3.845 0.012 15.553", "Si -0.005 0.012 15.553", "Si -0.005 3.862 15.553", "Si 3.846 1.936 14.191", "Si 3.846 5.785 14.191", "Si -0.004 1.936 14.191", "Si -0.004 5.786 14.191", "Si 5.771 1.932 12.829", "Si 5.771 5.782 12.829", "Si 1.921 1.932 12.829", "Si 1.921 5.782 12.829", "Si 5.773 3.856 11.467", "Si 5.772 0.006 11.467", "Si 1.923 0.006 11.467", "Si 1.923 3.856 11.467", "Si 3.848 3.851 10.106", "Si 3.848 0.001 10.106", "Si 7.698 0.001 10.106", "Si 7.698 3.851 10.106", "Si 3.850 1.925 8.747", "Si 3.850 5.775 8.747", "Si 0.000 1.925 8.747", "Si 0.000 5.775 8.747", "Si 5.775 1.925 7.386", "Si 5.775 5.775 7.386", "Si 1.925 1.925 7.386", "Si 1.925 5.775 7.386", "H 5.775 0.771 6.451", "H 5.775 3.079 6.451", "H 5.775 6.929 6.451", "H 5.775 4.621 6.451", "H 1.925 3.079 6.451", "H 1.925 0.771 6.451", "H 1.925 4.621 6.451", "H 1.925 6.929 6.451", "Si 2.540 0.423 43.266", "Si 2.217 3.378 42.861", "Si 4.087 0.134 38.167", "Si 5.482 4.405 40.077", "Si 4.370 4.119 49.251", "Si 5.116 4.514 43.036", "Si 2.013 3.015 51.055", "Si 2.405 4.123 39.942", "Si 6.392 7.479 40.078", "Si 1.561 7.623 50.669", "Si 7.034 1.231 45.546", "Si 1.188 6.614 45.693", "Si 6.255 0.644 50.595", "Si 7.594 4.013 44.622", "Si 5.612 -0.010 43.008", "Si 5.006 1.417 47.882", "Si 6.701 3.592 51.201", "Si 0.014 3.849 38.032", "Si 3.051 6.662 48.123", "Si 1.767 7.166 40.319", "H 6.533 4.315 52.465", "H 2.274 3.100 52.499", "H 2.160 6.969 51.837", "H 5.153 7.504 51.079", "O 2.285 6.193 46.789", "O 3.147 3.852 50.273", "O 1.993 6.843 49.326", "O 2.022 -0.012 41.805", "O 5.708 1.407 46.437", "O 6.261 2.039 51.434", "O 0.324 0.163 46.248", "O 2.248 3.183 41.254", "O 6.039 3.876 44.186", "O 5.486 6.084 43.063", "O 6.561 3.651 39.165", "O 7.649 7.562 50.820", "O 7.554 2.608 37.040", "O 2.875 0.071 39.303", "O 0.123 2.648 45.462", "O 6.076 0.983 49.018", "O 3.876 3.922 36.540", "O 7.708 7.801 36.486", "O 3.786 0.370 47.858", "O 0.298 7.658 39.780", "O 0.195 5.351 45.475", "O 6.633 0.622 44.088", "O 5.925 5.949 40.124", "O 3.545 4.208 43.321", "O 1.817 5.570 40.336", "O 6.116 0.431 41.535", "O 5.514 3.867 41.606", "O 0.554 3.650 50.724", "O 4.068 6.442 37.369", "O 2.066 1.465 50.578", "O 1.947 7.074 44.334", "O 3.665 1.412 37.283", "O 7.688 5.315 37.378", "O 4.129 5.518 48.492", "O 5.765 4.254 50.058", "O 0.874 4.144 43.329", "O 5.491 0.466 38.927", "O 4.454 2.904 48.189", "O 4.139 0.536 43.310", "O 1.471 3.533 38.762", "O 2.078 1.933 43.562", "O 3.964 4.219 39.537", "Na 1.377 1.242 38.020"]}, "notes_on_the_results": {"warnings": ["The doped cell has a partly filled band. So its step includes the band bending in Si by any carriers that balance the dopant's charge, and isn't a change in the band offset.", "In r²SCAN the segregation energy from Si changes by −0.35 eV at the lower density, so the main value isn't a lone dopant's."]}, "run_times": ["r²SCAN relaxation in our DFT code, 43 runs (162 to 163 atoms): 82 to 1,281 s each on 16 vCPUs (AMD EPYC, Intel Xeon).", "search of the dopant's sites with the learned potential PET-MAD (162 atoms): 615 s on 16 vCPUs (AMD EPYC).", "r²SCAN single point in our DFT code, 16 runs (2 to 163 atoms): 4 to 315 s each on 16 vCPUs (AMD EPYC).", "HSE06 single point in our DFT code, 3 runs (162 to 163 atoms): 157 to 182 s each on 32 vCPUs (AMD EPYC).", "HSE06 single point in our DFT code, 3 runs (162 to 163 atoms): 93 to 139 s each on 16 vCPUs (AMD EPYC).", "r²SCAN relaxation in our DFT code, 3 runs (648 to 649 atoms): 198 to 1,113 s each on 60 vCPUs (Intel Xeon).", "r²SCAN single point in our DFT code, 3 runs (648 to 649 atoms): 123 to 553 s each on 32 vCPUs (AMD EPYC).", "r²SCAN band edges of a bulk crystal in our DFT code, 2 runs (2 atoms): 4 to 5 s each on 16 vCPUs (AMD EPYC).", "HSE06 band edges of a bulk crystal in our DFT code (2 atoms): 6 s on 16 vCPUs (AMD EPYC)."]}